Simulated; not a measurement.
{"series": "MoF4* → MoF3* + F* on Mo₃Si(110)", "what_changes": "the layer that covers the face", "about": "These values are gathered from the members' own records, and the series may have further members that aren't given here. A pair of members is compared in the methods that have both. The methods disagree on it if two put it in opposite orders, each by more than any stated margin, and it's otherwise too close to tell if one is within that margin. Signs are counted likewise. A percentage is null where the mean size is within the margin. Agreement between methods doesn't show that they're right.", "quantities": [{"quantity": "the top above the reactants, in eV", "methods_and_checks": ["Plane-wave PAW DFT. rev-vdW-DF2 made the structures and vibrations, from starts that learned potentials proposed, and r²SCAN+rVV10, optB88-vdW and RPBE are single points on those structures. optB88-vdW is close kin to rev-vdW-DF2, so their agreement shows little. RPBE has no dispersion, so it binds large fragments too weakly, to the slab and to each other. A star marks what is adsorbed. Energies are electronic, with no zero-point energy unless they say so. PET-MAD ran with D3 dispersion. A covered cell keeps its whole layer, and no barrier to getting through that is counted. Against 15 barriers of small molecules on Ru, Rh, Ir and NiAl, derived from measurements (three are those of functionals that match molecular beams, one of them RPBE), the mean absolute error was 0.41 eV (46% of the mean size) in rev-vdW-DF2, 0.50 (55%) in r²SCAN+rVV10, 0.35 (39%) in optB88-vdW and 0.16 (18%) in RPBE. On average rev-vdW-DF2 put the 7 from the gas 0.56 eV (77%) too low, the 5 splittings on the surface 0.29 eV (31%) too low and the 3 recombinations 0.28 eV (22%) too high. In rev-vdW-DF2, 29 differences between them of over 0.2 eV (0.87 on average) were 58% off, and 86% had the right sign. So rev-vdW-DF2 missed our pass mark (0.2 eV and 25%, with differences under 50% off and 85% right in sign). RPBE met it. Trends between faces are barely tested. No measured case had a halogen, a precursor or a large ligand, or was on Mo or a silicide. That check is of clean faces. Among spectators only two values were checked, water's binding among O on Ru and CO's barrier to burning among O on Rh (with 0.44 of a layer, against the measured 0.5), and the mean absolute error was 0.18 eV (20% of the mean size) in rev-vdW-DF2, 0.33 (37%) in r²SCAN+rVV10, 0.18 (21%) in optB88-vdW and 0.27 (30%) in RPBE. These are too few for a pass."], "members": [{"member": "none", "note": "The Mo–F distance is already 2.64 Å in the minimum before this saddle, which is past what counts as a bond. ", "rev-vdW-DF2": 0.13, "r²SCAN+rVV10": 0.14, "optB88-vdW": 0.13, "RPBE": 0.16}, {"member": "Si*, 24 in the cell, or 17.7 a nm²", "note": "On the lowest proposed path DFT found no saddle, and its start relaxed straight to the products. Its own record lists doubts.", "rev-vdW-DF2": -0.08, "r²SCAN+rVV10": -0.18, "optB88-vdW": -0.18, "RPBE": -0.11}], "agreement": {"margin": 0.05, "all methods but RPBE": {"on_each_member's_sign": {"agree": 2, "disagree": 0}, "on_each_pair's_order": {"agree": 1, "disagree": 0}}, "all methods": {"on_each_member's_sign": {"agree": 2, "disagree": 0}, "on_each_pair's_order": {"agree": 1, "disagree": 0}}, "r²SCAN+rVV10 against rev-vdW-DF2": {"on_each_member's_sign": {"agree": 2, "disagree": 0}, "on_each_pair's_order": {"agree": 1, "disagree": 0}, "mean_difference": -0.045, "mean_absolute_difference_as_percent_of_the_mean_size": 52.4, "mean_absolute_difference_in_changes_between_members_as_percent_of_their_mean_size": 52.4}, "optB88-vdW against rev-vdW-DF2": {"on_each_member's_sign": {"agree": 2, "disagree": 0}, "on_each_pair's_order": {"agree": 1, "disagree": 0}, "mean_difference": -0.05, "mean_absolute_difference_as_percent_of_the_mean_size": 47.6, "mean_absolute_difference_in_changes_between_members_as_percent_of_their_mean_size": 47.6}, "RPBE against rev-vdW-DF2": {"on_each_member's_sign": {"agree": 2, "disagree": 0}, "on_each_pair's_order": {"agree": 1, "disagree": 0}, "mean_difference": 0.0, "mean_absolute_difference_as_percent_of_the_mean_size": 28.6, "mean_absolute_difference_in_changes_between_members_as_percent_of_their_mean_size": 28.6}}}]}